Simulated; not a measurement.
{"material": "amorphous C₄₄H₂₅Si₁₉N₁₂ at 2.730 g/cm³", "family": "covalent amorphous films", "design": {"base": "C", "second": "H", "second_percent": 25, "third": "Si", "third_percent": 19, "fourth": "N", "fourth_percent": 12, "packing": 102}, "nominal_atomic_percent": {"C": 44.0, "H": 25.0, "N": 12.0, "Si": 19.0}, "method": "One cell of this glass, which learned potentials quenched from the melt and DFT then relaxed. One cell's values scatter about the glass's. Springs hindered gas molecules from forming while it was hot, and where there is Si they also hinder any O from bonding to C or H. The density is an input. So fast a quench leaves far more dangling bonds than a real film has, and the composition may really crystallise or unmix. VASP then calculated the cells in r²SCAN+rVV10 at one k-point, without spin. A cell counts as relaxed if no force is over 0.15 eV/Å. A learned potential proposes how the ions follow a strain or a field, and directions in which it slides are pinned. That can leave one cell's modulus a fifth too high. The moduli are Voigt's averages, an upper bound. Neighbours are counted within 0.4 Å of the sum of their covalent radii but not across four-membered rings, and their means are over the atoms other than hydrogen. The mean bond length averages each kind of bond's median, and leaves out bonds to hydrogen. The formation energy is from the elements' crystals and molecules, whose runs had their own cutoff and k-meshes, with no correction. The electrons' responses are plain r²SCAN's. The spectrum is of independent electrons on a finer mesh, with the empty bands raised by HSE06's shift. The index is at 633 nm, from ε∞ in a finite field, with that spectrum's dispersion. A defect's absorption can pull a cell's index below √ε∞.", "check_against_measurements": {"summary": "Against measurements on deposited films, at their measured densities, this method's mean error, and its root-mean-square error in a change, were: Young's modulus 15% high and 31% (9 cases, and 4 with no value); index 31% high and 76% (10 cases, and 7 with no value); dielectric constant κ 4% low and 23% (13 cases, and 1 with no value). Over amorphous materials of all sorts, they were 1% high and 2% for 50 bond lengths, and 1% high and 13% for 53 coordination numbers. The index did no better than predicting no change. No formation energy or thermal conductivity was compared.", "properties": {"Young's modulus": {"bar": "missed, with an error in a change of 31%, against a bar of 22% and 143% for predicting no change", "least_change_taken_as_resolved": "37%"}, "dielectric constant κ": {"bar": "missed, with an error in a change of 23%, against a bar of 15% and 40% for predicting no change", "least_change_taken_as_resolved": "27%"}, "mean bond length": {"bar": "missed, with an error in a change of 2.7% among films, against a bar of 2% and 22% for predicting no change", "least_change_taken_as_resolved": "4%"}, "mean coordination number": {"bar": "missed, with an error in a change of 13% (15% among films), against a bar of 10% and 69% for predicting no change", "least_change_taken_as_resolved": "17%"}}, "failed": {"refractive index": "an error in a change of 76%, against a bar of 3.5% and 18% for predicting no change"}}, "atoms_in_the_cell": {"C": 54, "H": 31, "N": 15, "Si": 23}, "density_g_per_cm3": 2.73, "youngs_modulus_gpa": 265.488, "mean_coordination": 3.62, "mean_bond_length_angstrom": 1.666, "formation_energy_ev_per_atom": -0.021, "pressure_gpa": 16.826, "bulk_modulus_gpa": 197.442, "shear_modulus_gpa": 104.04, "hse06_gap_between_levels_at_gamma_ev": 0.587, "failures": ["It gave no response to a field. The electrons didn't reach self-consistency."], "structure_from_the_learned_potential": {"cubic_cell_side_angstrom": 9.776, "positions_angstrom": {"C": [[8.545, 3.941, 6.285], [2.581, 1.635, 0.665], [6.607, 2.644, 5.91], [4.225, 5.244, 5.651], [1.77, 0.777, 1.552], [0.223, 4.212, 6.347], [8.262, 7.554, 1.983], [3.73, 6.523, 3.037], [8.394, 0.153, 6.905], [6.637, 4.839, 1.21], [8.679, 1.596, 6.997], [5.312, 8.298, 3.891], [0.632, 1.51, 2.177], [1.473, 7.595, 1.16], [2.667, 7.099, 0.818], [6.263, 9.007, 0.996], [4.561, 0.849, 3.769], [4.496, 2.69, 1.617], [5.958, 7.72, 0.397], [2.308, 3.943, 5.027], [9.155, 1.047, 2.155], [4.217, 6.719, 5.468], [2.702, 2.023, 7.623], [7.521, 4.761, 5.99], [4.989, 1.76, 0.773], [4.346, 9.217, 3.976], [3.851, 0.922, 0.218], [4.775, 6.937, 4.081], [0.976, 8.064, 2.473], [0.952, 3.691, 5.145], [1.048, 2.547, 3.067], [2.948, 4.708, 6.108], [4.5, 3.701, 3.854], [5.202, 3.39, 2.646], [3.057, 3.558, 3.904], [8.395, 5.479, 3.626], [5.094, 4.385, 4.944], [2.351, 2.982, 2.861], [3.868, 7.255, 1.725], [1.618, 0.442, 5.092], [5.248, 5.375, 0.709], [6.508, 3.839, 2.329], [1.203, 8.933, 5.738], [8.703, 0.091, 1.161], [3.016, 2.829, 1.524], [0.31, 2.91, 4.21], [8.172, 0.799, 9.695], [9.643, 6.103, 3.295], [9.532, 7.267, 2.602], [6.485, 4.005, 5.253], [8.192, 2.529, 5.973], [7.664, 8.889, 1.68], [8.696, 2.462, 4.491], [5.126, 6.835, 1.016]], "H": [[0.712, 9.098, 2.559], [1.592, 8.047, 5.222], [0.643, 3.739, 7.232], [1.015, 1.251, 5.488], [3.879, 9.685, 0.649], [1.451, 0.421, 4.026], [2.405, 0.419, 2.372], [6.747, 1.168, 3.347], [3.927, 8.319, 1.938], [4.305, 1.565, 6.159], [1.475, 9.691, 0.988], [2.859, 3.791, 1.02], [0.44, 5.275, 6.396], [0.834, 4.657, 1.312], [2.657, 0.697, 5.257], [3.139, 6.952, 5.409], [3.819, 5.464, 2.846], [2.739, 6.646, 3.457], [5.107, 1.034, 2.861], [2.299, 5.542, 6.377], [0.666, 7.52, 0.444], [3.641, 1.408, 3.745], [1.666, 7.861, 3.278], [9.544, 9.242, 0.852], [0.822, 5.778, 3.691], [4.452, 4.838, 1.195], [5.526, 9.228, 1.766], [5.59, 6.214, 3.947], [3.344, 8.868, 4.198], [2.296, 1.821, 6.64], [6.828, 7.254, 5.056]], "N": [[6.126, 8.2, 7.339], [4.101, 6.477, 8.133], [9.293, 5.339, 8.976], [5.788, 1.031, 8.116], [8.563, 7.865, 8.824], [0.92, 0.051, 8.567], [4.822, 3.785, 8.06], [1.411, 7.167, 7.974], [6.778, 5.811, 8.329], [2.294, 4.697, 8.919], [7.36, 3.28, 8.766], [3.5, 9.042, 7.454], [0.342, 2.803, 9.295], [8.306, 9.184, 4.343], [9.017, 7.106, 6.294]], "Si": [[4.532, 7.699, 7.038], [7.683, 4.824, 9.373], [1.783, 8.78, 7.472], [2.617, 6.393, 8.926], [9.174, 8.759, 5.748], [0.782, 4.39, 9.655], [6.376, 0.829, 0.061], [8.983, 9.473, 8.539], [8.168, 0.989, 3.618], [3.989, 0.775, 8.136], [5.195, 5.317, 8.665], [6.121, 2.766, 7.711], [8.666, 2.227, 8.691], [7.643, 3.852, 3.718], [7.191, 6.181, 2.384], [6.579, 9.735, 6.798], [3.151, 3.768, 7.712], [1.531, 1.645, 8.95], [9.523, 6.741, 7.963], [7.938, 6.31, 5.27], [7.098, 8.405, 3.409], [6.914, 7.451, 8.668], [5.49, 1.273, 5.318]]}}, "structure_relaxed_by_dft": {"cubic_cell_side_angstrom": 9.776, "positions_angstrom": {"C": [[8.533, 3.976, 6.281], [2.569, 1.622, 0.67], [6.632, 2.666, 5.879], [4.221, 5.23, 5.655], [1.758, 0.764, 1.557], [0.218, 4.22, 6.346], [8.252, 7.569, 1.965], [3.759, 6.49, 3.067], [8.386, 0.169, 6.91], [6.606, 4.781, 1.264], [8.698, 1.636, 6.995], [5.325, 8.277, 3.913], [0.62, 1.498, 2.187], [1.524, 7.636, 1.183], [2.712, 7.118, 0.84], [6.235, 9.026, 1.009], [4.55, 0.826, 3.766], [4.472, 2.696, 1.613], [5.928, 7.755, 0.362], [2.293, 3.928, 5.021], [9.13, 1.062, 2.135], [4.253, 6.711, 5.495], [2.69, 2.033, 7.617], [7.501, 4.797, 5.979], [4.967, 1.777, 0.754], [4.346, 9.185, 3.954], [3.84, 0.911, 0.215], [4.806, 6.909, 4.112], [0.994, 8.071, 2.492], [0.939, 3.685, 5.147], [1.033, 2.537, 3.069], [2.923, 4.716, 6.075], [4.493, 3.668, 3.865], [5.206, 3.344, 2.656], [3.039, 3.544, 3.899], [8.373, 5.479, 3.569], [5.081, 4.353, 4.96], [2.34, 2.966, 2.861], [3.913, 7.223, 1.759], [1.654, 0.451, 5.085], [5.249, 5.34, 0.713], [6.536, 3.708, 2.284], [1.223, 8.941, 5.726], [8.7, 0.087, 1.155], [2.997, 2.817, 1.529], [0.301, 2.908, 4.206], [8.16, 0.798, 9.694], [9.633, 6.101, 3.262], [9.545, 7.263, 2.569], [6.491, 4.038, 5.21], [8.183, 2.561, 5.957], [7.65, 8.908, 1.681], [8.699, 2.466, 4.487], [5.187, 6.815, 1.046]], "H": [[0.714, 9.105, 2.588], [1.609, 8.046, 5.221], [0.636, 3.739, 7.231], [1.026, 1.257, 5.458], [3.893, 9.676, 0.647], [1.522, 0.408, 4.012], [2.399, 0.392, 2.371], [6.731, 1.158, 3.398], [3.98, 8.291, 1.976], [4.324, 1.641, 6.131], [1.446, 9.685, 0.985], [2.816, 3.78, 1.03], [0.47, 5.279, 6.399], [0.826, 4.673, 1.351], [2.69, 0.707, 5.286], [3.176, 6.954, 5.417], [3.847, 5.425, 2.875], [2.762, 6.608, 3.485], [5.087, 1.018, 2.848], [2.26, 5.551, 6.321], [0.732, 7.601, 0.441], [3.62, 1.375, 3.749], [1.661, 7.859, 3.318], [9.547, 9.238, 0.861], [0.795, 5.791, 3.722], [4.415, 4.838, 1.183], [5.489, 9.249, 1.772], [5.641, 6.202, 3.976], [3.335, 8.834, 4.142], [2.28, 1.855, 6.63], [6.857, 7.292, 5.105]], "N": [[6.134, 8.213, 7.311], [4.098, 6.478, 8.137], [9.297, 5.34, 8.99], [5.776, 1.056, 8.099], [8.567, 7.856, 8.821], [0.925, 0.048, 8.568], [4.818, 3.789, 8.029], [1.415, 7.176, 7.991], [6.774, 5.822, 8.326], [2.285, 4.706, 8.925], [7.332, 3.297, 8.818], [3.507, 9.048, 7.451], [0.324, 2.808, 9.327], [8.317, 9.174, 4.338], [9.043, 7.112, 6.283]], "Si": [[4.537, 7.703, 7.05], [7.678, 4.851, 9.387], [1.788, 8.789, 7.47], [2.622, 6.403, 8.942], [9.187, 8.786, 5.758], [0.777, 4.39, 9.684], [6.371, 0.851, 0.061], [8.977, 9.47, 8.534], [8.161, 0.987, 3.625], [3.978, 0.792, 8.13], [5.189, 5.311, 8.666], [6.148, 2.796, 7.691], [8.646, 2.236, 8.687], [7.656, 3.821, 3.689], [7.144, 6.23, 2.362], [6.582, 9.761, 6.801], [3.136, 3.781, 7.704], [1.51, 1.651, 8.939], [9.527, 6.733, 7.959], [7.96, 6.325, 5.253], [7.115, 8.382, 3.413], [6.908, 7.47, 8.655], [5.497, 1.308, 5.287]]}}, "run_times": ["melt and quenches on learned NEPs in LAMMPS, and an anneal on PET-MAD-S 1.6, 6 runs (120 to 125 atoms): 10,136 to 10,728 s each on 4 vCPUs (AMD EPYC).", "r²SCAN+rVV10 relaxation in VASP, 6 runs (120 to 125 atoms): 452 to 1,100 s each on 16 vCPUs (AMD EPYC).", "r²SCAN response to a field in VASP, 2 runs (120 to 123 atoms): 921 to 1,303 s each on 16 vCPUs (AMD EPYC).", "r²SCAN+rVV10 force constants in VASP, 2 runs (120 to 123 atoms): 415 to 861 s each on 16 vCPUs (AMD EPYC, Intel Xeon).", "r²SCAN+rVV10 elastic constants in VASP, 6 runs (120 to 125 atoms): 557 to 1,098 s each on 16 vCPUs (AMD EPYC).", "HSE06 levels in VASP, 4 runs (120 to 123 atoms): 77 to 483 s each on 16 vCPUs (AMD EPYC).", "r²SCAN optical spectrum in VASP, 4 runs (120 to 123 atoms): 313 to 493 s each on 16 vCPUs (AMD EPYC).", "r²SCAN response to a field in VASP, with no result, 2 runs: 55 to 3,721 s each on 16 vCPUs (AMD EPYC)."]}